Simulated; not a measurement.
{"formula": "C", "space_group": "P6_3/mmc", "property": "orbital make-up of the electronic states", "method": {"name": "r²SCAN+rVV10, with Löwdin's projections of the states", "program": "our DFT code", "known_error": "In our tests on 61 crystals, our DFT code and VASP agreed within 0.05 eV on a centre and 1 point on a share nine times in ten, but another choice of orbitals often changes a share by 10 to 60% of itself, and typically moves a centre by 0.1 eV, or by 0.3 for an early metal's d and 0.7 for a metal's p."}, "notes": ["Our DFT code projects the states on free atoms' orbitals, made orthogonal by Löwdin's method, and our own script averages over energy, so counts and shares are approximate.", "A shell's centre is the mean energy of the middle 80% of its filled states, over all its element's atoms, and its marks are the means around their 10% and 90% points. Its count includes its share of the bonds, so a formally empty shell has one too.", "Energies are from the Fermi level, and states are counted down to −17 eV. A shell may have gaps between its marks, so its centre is a mean and needn't be a level. Weight in a distant band can pull a mark far out, and the centre too.", "Densities of states are of both spins, and are converged to about 5%, except beside narrow peaks and in dips. Those at the Fermi level are averaged over about 0.1 eV, so beside a steep edge they take in its tail.", "The rest of the states lies in shells that aren't named, such as most elements' outer s, or in no orbital, as between the atoms."], "caution": "The crystal's structure or ground state is in some doubt; see the notes after the results.", "structure": {"cell": {"a": 2.455, "c": 6.679}, "sites": [["C", "2b", 0, 0, 0.25], ["C", "2c", "1/3", "2/3", 0.25]], "relaxed_in": "r²SCAN+rVV10", "starting_structure": "a measured one from the Crystallography Open Database"}, "values": {"filled_shells": {"C 2p": {"electrons_per_atom": 2.9, "centre_eV": -7.12, "lower_mark_eV": -13.3, "upper_mark_eV": -2.9}}, "states_at_the_fermi_level_per_eV_per_atom": 0.004, "mean_states_per_eV_per_atom_in_ranges_from_the_fermi_level": {"−1.5 to 0 eV": 0.04, "−0.3 to 0 eV": 0.008, "0 to 0.3 eV": 0.007, "0 to 1.5 eV": 0.046}, "shares_at_the_fermi_level_percent": {"C 2p": 99, "the rest": 1}, "states_at_the_fermi_level_per_eV_per_atom_of_its_element": {"C 2p": 0.004}}, "ground_state": {"method": "r²SCAN+rVV10", "program": "our DFT code", "energy_above_hull_meV_per_atom": 0, "magnetic_order": "none"}, "notes_on_the_results": {"notes": ["Within 1.5 eV of the Fermi level the density of states, per eV and atom and averaged over about 0.1 eV, is highest (0.16) at the upper end of that range. Within 1.5 eV of the Fermi level it is lowest (0.003) at +0.05 eV.", "The remaining notes are on the crystal's structure and ground state.", "The ground state's bands, in r²SCAN+rVV10, touch or overlap only slightly, and that functional can close a real gap."]}, "run_times": {"this_property": ["Our DFT code, r²SCAN+rVV10 single point with density of states (4 atoms, 1,536 k-points, 9,610-point k-mesh for the density of states): 6 s on 4 vCPUs (AMD EPYC)."]}}